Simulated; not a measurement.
{"formula": "YbIn3", "space_group": "Pm-3m", "property": "sound speeds, the Debye temperature, and rough estimates of the thermal conductivity", "method": {"name": "Christoffel's equation for sound, starting from the crystal as relaxed in LDA", "program": "dft", "run_in": "LDA", "by_quantity": ["Debye temperature, longitudinal speed of sound, transverse speed of sound: LDA, from the elastic constants"], "in_general": "The elastic constants, from strained cells in the ground state's own method, give the speeds and the Debye temperature. Cahill's model gives the conductivity of a glass, and Slack's formula a rough one for the crystal, with no scattering calculated and the anharmonicity guessed from Poisson's ratio. In our test on 51 measured crystals, with r²SCAN's elastic constants, Slack's was typically off by a factor of 2.6, either way. The ground state's own program gives the stresses. Our own scripts fit the elastic constants to them, and apply the published formulas."}, "values": {"longitudinal_sound_speed_of_a_polycrystal_in_km/s": 3.41, "shear_sound_speed_of_a_polycrystal_in_km/s": 1.97, "Debye_mean_of_the_sound_speeds_in_km/s": 2.18, "highest_sound_speed_in_any_direction_in_km/s": 3.51, "lowest_sound_speed_in_any_direction_in_km/s": 1.79, "acoustic_impedance_of_a_polycrystal_in_MRayl": 32.4, "Debye_temperature_from_the_elastic_constants_in_K": 230, "least_lattice_thermal_conductivity_at_300_K_by_Cahill's_model_in_W/(m_K)": 0.49, "lattice_thermal_conductivity_at_300_K_by_Slack's_formula_in_W/(m_K)": null}, "structure": {"cell": {"a": 4.49}, "sites": [["Yb", "1a", 0, 0, 0], ["In", "3c", 0, 0.5, 0.5]], "relaxed_in": "LDA", "starting_structure": "a measured one from the Crystallography Open Database"}, "notes_on_the_results": {"notes": ["Sound, from the elastic constants by the DFT code's LDA: in a polycrystal 3.41 km/s lengthwise and 1.97 in shear, from a bulk modulus of 61.3 GPa, a shear modulus of 36.8 GPa and a density of 9.50 g/cm³. Its acoustic impedance is 32.4 MRayl.", "The three waves' speeds in km/s are 3.28, 2.10 and 2.10 along a. Over all directions they range from 1.79 to 3.51.", "Debye temperature: 230 K, from a mean speed of 2.18 km/s, which is over the single crystal's directions and weights the slowest waves most.", "Cahill's model gives 0.49 W/(m K) at 300 K for the conductivity that its lattice would have as a glass, which is roughly the least that it could have.", "In LDA it is a metal, whose electrons carry and scatter heat, so Slack's estimate is left out."]}, "run_times": {"this_calculation": ["LDA relaxation in a fixed cell for the elastic constants, 2 runs (4 atoms, 17×17×17 k-mesh, 1 step): 19 to 21 s each on 16 vCPUs (Intel Xeon)."]}}